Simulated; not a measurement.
{"material": "amorphous Si oxynitride with 64% N", "nominal_atomic_percent": {"N": 38.55, "O": 21.69, "Si": 39.76}, "how_its_cells_were_made": "The learned potential PET-MAD-S 1.6 cooled 6 melts of about 98 atoms (starting temperature 3800 to 4400 K) at 83 to 98 K/ps, with its pressure corrected to DFT's, to 45% of their starting temperature, and then to 300 K in a few ps. VASP, in r²SCAN+rVV10 without spin, then relaxed each glass's atoms and volume at 0 K. Springs kept the hot anions from pairing. So fast a quench leaves more disorder than a real glass has, and the composition may really crystallise or unmix.", "cell": "Number 1 of 6. One cell's values scatter about the glass's.", "atoms_in_the_cell": {"N": 38, "O": 21, "Si": 39}, "structure": {"method": "A learned potential's quench, last relaxed in r²SCAN+rVV10 by our DFT code.", "cubic_cell_side_angstrom": 10.767, "positions_angstrom": {"N": [[8.38, 9.62, 8.51], [9.61, 8.27, 10.38], [3.25, 9.8, 2.19], [5.95, 2.18, 4.92], [10.16, 1.45, 1.99], [4.72, 2.65, 10.13], [1.88, 8.42, 6.42], [1.51, 5.74, 4.95], [3.47, 6.6, 6.91], [7.9, 5.76, 6.73], [3.66, 10.76, 10.14], [5.84, 2.27, 7.37], [7.84, 1.76, 2.79], [3.73, 8.05, 9.26], [7.22, 3.99, 9.16], [1.25, 7.89, 3.07], [0.73, 9.59, 8.62], [5.36, 6.19, 2.67], [3.88, 9.72, 7.42], [1.64, 0.5, 6.19], [3.39, 9.88, 4.58], [6.72, 4.4, 1.02], [9.72, 6.91, 4.74], [10.03, 7.44, 7.58], [1.4, 9.16, 0.56], [5.97, 9.18, 9.59], [5.97, 6.9, 5.41], [10.11, 9.76, 6.2], [5.41, 4.61, 6.01], [1.01, 3.67, 1.13], [9.35, 5.06, 0.22], [7.6, 5.19, 3.82], [0.4, 6.58, 0.78], [1.93, 1.7, 8.64], [8.28, 6.75, 1.93], [5.73, 6.33, 8.28], [8.42, 3.0, 6.17], [2.18, 1.3, 0.72]], "O": [[3.34, 2.72, 6.35], [10.05, 3.36, 4.16], [10.3, 4.92, 6.5], [0.87, 10.32, 3.82], [6.81, 1.05, 9.33], [8.0, 10.68, 0.47], [5.55, 8.71, 3.39], [5.54, 0.39, 2.98], [0.62, 2.79, 6.38], [7.67, 0.41, 6.44], [5.2, 2.71, 2.25], [8.04, 6.7, 9.23], [9.8, 0.98, 4.69], [3.57, 7.29, 4.32], [4.0, 4.69, 0.91], [3.05, 7.06, 1.25], [8.47, 2.48, 0.16], [5.46, 6.82, 0.18], [9.96, 1.0, 7.89], [10.43, 5.51, 2.87], [10.68, 0.33, 10.3]], "Si": [[8.94, 6.17, 3.42], [8.97, 10.6, 7.21], [5.35, 7.49, 9.5], [6.91, 5.61, 2.24], [0.05, 4.96, 1.16], [7.18, 1.96, 6.22], [0.52, 0.59, 8.76], [2.12, 9.37, 3.44], [5.06, 6.15, 6.72], [5.16, 7.27, 3.99], [0.53, 6.57, 3.97], [2.84, 10.05, 6.13], [0.79, 2.09, 1.24], [9.5, 6.29, 6.38], [7.3, 10.32, 9.73], [0.14, 9.42, 10.25], [0.23, 0.06, 5.21], [6.14, 2.52, 8.99], [4.95, 2.97, 6.11], [3.17, 1.65, 10.02], [6.88, 5.38, 5.38], [9.42, 6.81, 0.55], [4.39, 6.22, 1.26], [6.16, 1.84, 3.27], [1.94, 2.06, 6.89], [1.55, 7.64, 1.38], [8.02, 4.02, 10.72], [8.56, 1.27, 1.24], [4.38, 9.68, 9.1], [3.18, 8.09, 7.67], [4.55, 9.97, 3.31], [8.94, 8.01, 8.82], [9.97, 3.46, 5.86], [7.26, 5.53, 8.32], [2.56, 6.82, 5.49], [5.15, 3.55, 0.86], [9.43, 2.01, 3.5], [2.65, 10.37, 0.73], [0.31, 8.74, 7.18]]}}, "density": {"method": "The volume that VASP's r²SCAN+rVV10 gave after the learned potential's quench.", "known_error": "It was 4% from the measured density (root mean square) in 45 oxide glasses and dense films.", "g_per_cm3": 2.61}, "thermal_conductivity": {"method": "Calculated by the harmonic theory of Allen and Feldman, in r²SCAN+rVV10 without spin, by our plane-wave PAW DFT code. That relaxed the cell's atoms again at its volume, to 0.003 eV/Å, and found its force constants by perturbation theory, at 500 eV and Γ. They were interpolated to 4×4×4 wavevectors, with the long-ranged forces of the Born charges. A mode's diffusivity sums its couplings to the others by the heat flux, and we gave that sum's delta function a Gaussian's standard deviation of 1.8 meV, which is four spacings of the lower half of the modes. The modes have Bose–Einstein statistics, and the structure is frozen at every temperature. Anharmonicity, the long free paths of sound waves, any electrons' heat and a film's interfaces are left out.", "known_error": "It usually reads low, and it failed its check on films. For about 55 bulk oxide glasses at room temperature, it gave a median 0.8 of the measured value, and 0.65 to 1.1 for eight in ten. About a quarter of those were measured as diffusivities, which we multiplied by our own heat capacities. For 19 oxide and nitride films the median was 0.8 too, but that range was 0.5 to 1.6, and it predicted the changes between one laboratory's films no better than assuming none. In–Zn and In–Ga–Zn oxides read 0.45 to 0.75, and no oxide of Hf or Zr could be checked. Other temperatures are nearly unchecked, and the cold values can be much lower still, as Si₃N₄'s was at 100 K.", "cautions": ["Some of these results are doubtful; see the notes after them."], "at_300_k_w_per_m_k": 1.11, "along_x_y_and_z_at_300_k_w_per_m_k": [1.18, 1.07, 1.08], "by_temperature_w_per_m_k": {"100 K": 0.426, "150 K": 0.669, "200 K": 0.856, "250 K": 0.998, "300 K": 1.11, "400 K": 1.26, "500 K": 1.35, "600 K": 1.41}, "notes_on_the_results": {"cautions": ["In this cell, halving or doubling the Gaussian changes the value at 100 K by 11%."]}}, "dielectric_response": {"method": "Perturbation theory in r²SCAN+rVV10 by our DFT code, on a shifted 2×2×2 mesh, with the ions' part from the harmonic modes at Γ. One soft mode can dominate that part in a cell.", "known_error": "These weren't themselves checked against measurements. In 356 oxide cells both constants were a median 2% above those of a method in VASP, whose static constant erred by about 25% against measured oxides. That one was 1.6 to 1.8 times too high for five of nine films with much La or Zr, and only 0.4 to 0.6 of the four highest measured constants, those of Nb₂O₅, SrTa₂O₆, LaLuO₃ and a bismuth borate.", "electronic_dielectric_constant": 3.17, "static_dielectric_constant": 6.12, "mean_born_charges_e": {"N": -2.21, "O": -1.91, "Si": 3.18}}, "run_times": ["r²SCAN+rVV10 relaxation, perturbation theory with a field and Allen–Feldman sums in our DFT code (98 atoms): 341 s on 16 vCPUs (AMD EPYC)."]}